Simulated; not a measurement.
{"formula": "Ca2CuTaO6", "space_group": "P2_1/m", "property": "optical response and colour of a metal", "method": {"name": "r²SCAN", "program": "dft", "known_error": "In our tests on 21 metals, its reflectance near 633 nm missed the measured one by 4 percentage points in the median, but by 19 to 28 in copper, TiN and AuAl₂, and in an earlier test by 38 in VN."}, "notes": ["The spectrum is that of independent particles, without local fields or spin–orbit coupling. The free electrons' damping isn't calculated, but taken as 0.1 eV. The transitions between bands are smeared by 0.1 eV, and their lifetimes, which would smooth peaks and dips, are left out.", "A reflectance is a flat surface's at normal incidence, and the colour is that of its mirror reflection in daylight. They and ε are means over polarisations. The film is free-standing and has that mean ε, and the sunlight is AM1.5G. The sphere is far smaller than the wavelength, and a value for a range is a mean over photon energy.", "Correlation, which makes the electrons of a narrow d band heavier, is left out, so the real plasma energies are probably lower."], "caution": "Some of these results are doubtful; see the notes after them.", "values": {"unscreened_plasma_energy_of_free_electrons_eV": null, "polarisation_of_plasmon_and_onset": "none, as they are those of the mean ε", "lowest_plasmon_eV": null, "interband_onset_eV": 0.4, "reflectance_percent": {"450 nm": 13, "550 nm": 22, "633 nm": 25, "650 nm": 25}, "permittivity_at_633_nm": {"ε1": 2.6, "ε2": 5.1}, "interband_ε2": {"0.5 eV": 2.0, "0.75 eV": 4.0, "1 eV": 9.1, "1.25 eV": 7.5, "1.5 eV": 6.4, "2 eV": 4.9, "3 eV": 1.6, "5 eV": 2.4}, "colour_CIELAB": {"L*": 54, "a*": -1, "b*": 18, "C*": 18}, "sunlight_absorbed_by_an_opaque_piece_percent": 76, "daylight_through_a_10_nm_film_percent": 69, "width_of_hyperbolic_range_eV": 0.0, "absorption_of_a_small_sphere_in_water_um2_per_um3": {"400 to 700 nm": 16, "700 to 1350 nm": 6.7}, "mean_interband_ε2_from_800_to_2500_nm": 6.2}, "structure": {"cell": {"a": 5.526, "b": 7.495, "c": 5.807, "beta": 99.09}, "sites": [["Ca", "2e", 0.0077, 0.25, 0.5765], ["Ca", "2e", 0.5347, 0.25, 0.0559], ["Cu", "2a", 0, 0, 0], ["Ta", "2d", 0.5, 0, 0.5], ["O", "2e", 0.0997, 0.25, 0.979], ["O", "2e", 0.3965, 0.25, 0.4683], ["O", "4f", 0.2288, 0.5477, 0.6681], ["O", "4f", 0.2937, 0.5482, 0.1897]], "relaxed_in": "r²SCAN", "starting_structure": "a calculated one from the Alexandria database"}, "ground_state": {"method": "r²SCAN", "program": "dft", "energy_above_hull_meV_per_atom": 97, "magnetic_order": "none"}, "notes_on_the_results": {"notes": ["In this method it is a semimetal, whose few free carriers depend on how the Fermi level is smeared. Their plasma energy comes out about 0.2 eV, which is too rough to count as a value, and the plasmon gets none either.", "Up to 8 eV, the mean ε₂ of the transitions between bands has local peaks of 8.8 at 1.1 eV, 1.7 at 4.0 eV and 4.4 at 6.0 eV. It first reaches 1 at 0.40 eV.", "At 633 nm, by axis, ε is 0.46 + 7.9i along b, 3.4 + 4.1i at 20° from c and 3.8 + 3.2i at 11° from a. Depending on the polarisation, the reflectance runs from 11 to 37%, a contrast of 26 points.", "Between 0.5 and 5 eV, a small sphere of it in water absorbs with its most prominent peak at 2.44 eV, where its cross-section for each volume is 21 μm² per μm³ and ε is −0.05 + 3.7i for the polarisation that absorbs most. The sphere's plasmon needs ε₁ near −3.5 and a small ε₂.", "From 2.03 eV to 2.46 eV, ε₁ is negative for one polarisation and positive for another. But to count as hyperbolic it has to be larger in size than ε₂ in both, and no such range is 0.05 eV wide. Within that stretch it comes nearest at 2.12 eV, where ε is −0.34 + 6.2i along b and 3.9 + 1.3i at 29° from a.", "The remaining notes are on the crystal's structure and ground state.", "The ground state's bands, in r²SCAN, touch or overlap only slightly, and that functional can close a real gap."]}, "run_times": {"this_property": ["r²SCAN single point with independent-particle optics (20 atoms, 240 k-points, 120-point k-mesh for the optics, 196 bands, k·p interpolation between the k-points): 44 s on 16 vCPUs (AMD EPYC)."]}}